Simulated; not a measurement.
{"material": "amorphous Ta₉₁Hf₉ oxide", "nominal_atomic_percent": {"Hf": 2.6, "O": 71.06, "Ta": 26.34}, "how_its_cells_were_made": "The learned potential PET-MAD-S 1.6 cooled 6 melts of about 99 atoms (starting temperature 4100 to 4500 K) at 91 to 99 K/ps, with its pressure corrected to DFT's, to 45% of their starting temperature, and then to 300 K in a few ps. VASP, in r²SCAN+rVV10 without spin, then relaxed each glass's atoms and volume at 0 K. Springs kept the hot anions from pairing. So fast a quench leaves more disorder than a real glass has, and the composition may really crystallise or unmix.", "cell": "Number 6 of 6. One cell's values scatter about the glass's.", "atoms_in_the_cell": {"Hf": 3, "O": 71, "Ta": 26}, "structure": {"method": "A learned potential's quench, last relaxed in r²SCAN+rVV10 by our DFT code.", "cubic_cell_side_angstrom": 11.338, "positions_angstrom": {"Hf": [[7.73, 9.84, 10.55], [0.61, 2.51, 9.62], [1.45, 0.16, 0.23]], "O": [[7.39, 5.05, 7.86], [9.95, 2.66, 9.14], [2.52, 3.16, 3.37], [1.74, 10.16, 2.13], [8.13, 0.59, 11.09], [1.61, 4.23, 9.45], [0.33, 6.42, 10.67], [3.49, 9.52, 3.67], [2.65, 1.22, 1.7], [1.01, 9.69, 10.6], [5.75, 2.15, 9.54], [0.94, 2.35, 0.34], [8.08, 7.84, 3.71], [8.0, 0.62, 2.35], [5.13, 9.7, 1.64], [0.4, 7.89, 8.39], [7.66, 10.5, 8.56], [7.75, 1.2, 4.79], [7.73, 9.2, 1.2], [4.46, 0.57, 3.73], [9.07, 3.52, 6.47], [6.48, 2.53, 6.67], [4.13, 7.57, 0.42], [5.44, 1.02, 1.48], [10.38, 7.9, 1.66], [2.85, 6.35, 9.51], [2.79, 7.12, 4.31], [0.89, 2.25, 7.56], [9.51, 9.08, 10.04], [0.49, 4.04, 5.33], [1.6, 0.86, 9.72], [6.86, 4.96, 5.05], [2.22, 10.76, 6.95], [3.81, 9.34, 9.23], [3.33, 4.68, 5.46], [6.2, 2.78, 3.71], [4.29, 3.96, 8.28], [8.59, 10.21, 5.68], [1.6, 7.3, 1.87], [6.6, 10.33, 3.79], [6.91, 5.54, 1.26], [10.51, 0.58, 5.64], [1.1, 4.63, 1.47], [3.42, 3.23, 11.14], [3.28, 8.29, 6.77], [7.04, 2.94, 0.6], [7.66, 7.92, 7.21], [10.63, 6.15, 3.69], [3.62, 2.34, 6.34], [9.58, 2.94, 0.75], [11.07, 10.83, 8.05], [6.3, 8.47, 10.35], [4.6, 0.39, 7.92], [10.71, 5.2, 8.23], [1.84, 6.06, 7.05], [5.85, 10.88, 10.68], [3.82, 4.81, 1.76], [5.55, 7.29, 2.68], [9.73, 5.45, 1.22], [5.53, 9.79, 6.51], [0.34, 8.59, 4.28], [9.7, 9.96, 3.3], [8.48, 4.75, 10.06], [1.56, 1.3, 5.12], [9.01, 3.74, 3.95], [3.37, 10.62, 0.26], [9.12, 6.09, 5.91], [5.12, 5.37, 10.72], [5.28, 6.56, 6.38], [10.74, 0.12, 0.42], [10.34, 1.26, 3.01]], "Ta": [[4.94, 2.19, 7.66], [6.35, 1.37, 11.12], [7.16, 6.2, 6.49], [1.1, 6.14, 8.77], [3.64, 10.87, 2.28], [8.28, 4.46, 0.52], [9.32, 0.18, 4.27], [0.75, 0.62, 6.72], [7.35, 9.73, 6.94], [3.38, 6.51, 5.94], [9.96, 8.07, 3.4], [9.21, 4.15, 8.33], [3.83, 9.94, 7.47], [6.25, 0.92, 3.26], [10.14, 4.83, 4.95], [2.22, 3.12, 5.18], [5.04, 6.06, 1.24], [6.7, 8.81, 2.67], [2.38, 3.2, 1.43], [3.65, 4.64, 9.86], [1.9, 8.52, 3.25], [4.66, 9.22, 10.96], [0.13, 6.23, 1.13], [9.52, 1.19, 1.28], [7.45, 3.19, 5.1], [11.15, 9.42, 9.28]]}}, "density": {"method": "The volume that VASP's r²SCAN+rVV10 gave after the learned potential's quench.", "known_error": "It was 4% from the measured density (root mean square) in 45 oxide glasses and dense films.", "g_per_cm3": 7.26}, "thermal_conductivity": {"method": "Calculated by the harmonic theory of Allen and Feldman, in r²SCAN+rVV10 without spin, by our plane-wave PAW DFT code. That relaxed the cell's atoms again at its volume, to 0.003 eV/Å, and found its force constants by perturbation theory, at 500 eV and Γ. They were interpolated to 4×4×4 wavevectors, with the long-ranged forces of the Born charges. A mode's diffusivity sums its couplings to the others by the heat flux, and we gave that sum's delta function a Gaussian's standard deviation of 1.1 meV, which is four spacings of the lower half of the modes. The modes have Bose–Einstein statistics, and the structure is frozen at every temperature. Anharmonicity, the long free paths of sound waves, any electrons' heat and a film's interfaces are left out.", "known_error": "It usually reads low, and it failed its check on films. For about 55 bulk oxide glasses at room temperature, it gave a median 0.8 of the measured value, and 0.65 to 1.1 for eight in ten. About a quarter of those were measured as diffusivities, which we multiplied by our own heat capacities. For 19 oxide and nitride films the median was 0.8 too, but that range was 0.5 to 1.6, and it predicted the changes between one laboratory's films no better than assuming none. In–Zn and In–Ga–Zn oxides read 0.45 to 0.75, and no oxide of Hf or Zr could be checked. Other temperatures are nearly unchecked, and the cold values can be much lower still, as Si₃N₄'s was at 100 K.", "cautions": ["Some of these results are doubtful; see the notes after them."], "at_300_k_w_per_m_k": 0.618, "along_x_y_and_z_at_300_k_w_per_m_k": [0.663, 0.645, 0.546], "by_temperature_w_per_m_k": {"100 K": 0.355, "150 K": 0.457, "200 K": 0.528, "250 K": 0.58, "300 K": 0.618, "400 K": 0.669, "500 K": 0.7, "600 K": 0.719}, "notes_on_the_results": {"cautions": ["In this cell, some interpolated modes away from Γ are imaginary, and are left out."]}}, "dielectric_response": {"method": "Perturbation theory in r²SCAN+rVV10 by our DFT code, on a shifted 2×2×2 mesh, with the ions' part from the harmonic modes at Γ. One soft mode can dominate that part in a cell.", "known_error": "These weren't themselves checked against measurements. In 356 oxide cells both constants were a median 2% above those of a method in VASP, whose static constant erred by about 25% against measured oxides. That one was 1.6 to 1.8 times too high for five of nine films with much La or Zr, and only 0.4 to 0.6 of the four highest measured constants, those of Nb₂O₅, SrTa₂O₆, LaLuO₃ and a bismuth borate.", "electronic_dielectric_constant": 4.07, "static_dielectric_constant": 16.3, "mean_born_charges_e": {"Hf": 5.07, "O": -2.44, "Ta": 6.08}}, "run_times": ["r²SCAN+rVV10 relaxation, perturbation theory with a field and Allen–Feldman sums in our DFT code (100 atoms): 470 s on 16 vCPUs (AMD EPYC)."]}